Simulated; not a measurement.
{"what": "The least recoil energy that knocks Ga off a surface, as in sputtering and in the ion step of plasma atomic layer etching", "surface": "bare GaSb(110)", "kick": "It's given to the Ga atom, along the outward normal.", "series": "Other records change the material, its ending, the modifier, its coverage, the kicked atoms or the angle.", "method": "Born–Oppenheimer molecular dynamics in plane-wave PAW DFT, with r²SCAN in VASP, a cutoff of 400 eV and no dipole correction. It has a shifted 2×2 mesh, Gaussian smearing of 0.08 eV, whose free energy it follows, and the PAW files Ga_d and Sb.", "search": "The kicked atoms are given one common velocity, and the rest start still, at 0 K. Velocity Verlet moves them on VASP's forces, with no thermostat and a time step that keeps each move under about 0.1 Å. As bonds stretch, the electrons are solved again from spin-polarised starts, and a lower state is taken. A trial near the threshold then goes back to about where that state became the lower. The energy that it still gains is added to the outward motion of the kicked atoms and their ligands. A trial ends once the leading atom has turned back, or has come clear, with whatever it carries, by 2.5 Å more than the covalent radii's sum and at least 4 Å, or by 0.8 Å less once it's over the whole slab and pulled by under 0.2 eV/Å. One that does neither in 1.6 ps or 700 steps, or that nears the slab's next image, counts as not leaving. One that is clear counts as leaving if it has energy to spare. That is its kinetic energy along the normal, less the binding that remains and the numerical drift of the total energy, of which a hot molecule, or one with atoms that weren't kicked, is charged only its rise's share. The binding comes from the slab and the fragment calculated apart, each neutral and as it stands. Kicks are tried until one that takes it off and one that doesn't lie within 6%. That assumes that a stronger kick never does less, which can fail where the atom runs into others or can take them with it. Where that seemed likely, a weaker kick was tried too.", "limits": "This is one site and one direction, and counts only the first flight. What leaves is taken to be neutral, and the electrons stay in their lowest state that was found. Their total spin is free to change, which a real flight may be too quick for, and would then cost more. There are no vibrations, which would spread the threshold, and no spin–orbit coupling, which would lower it for a heavy open-shell atom. It isn't the ion energy at which sputtering begins, since an ion passes on only part of its energy, and that has to be turned outwards.", "check_against_measurements": "Three thresholds in r²SCAN were checked against electron-beam damage. A threshold's largest part is the energy to free an atom, which was checked by 24 elements' cohesive energies, without zero-point or spin–orbit terms. In r²SCAN those are a mean of 0.36 eV (6%) off, and the differences between elements 0.51 eV (25%), of which 94% have the right sign. The three thresholds meet the marks that were set beforehand, and those differences miss theirs, of 20%. Neither check has a surface of this sort, so it's unchecked.", "slab": "Ga₃₀Sb₃₀, over 158 Å². The slab was cut from the bulk crystal, with 5 atomic layers and a bare, relaxed back. The lowest 2 are held. Its lattice is r²SCAN+rVV10's, from our DFT code. Its free atoms were relaxed in r²SCAN in VASP, to a largest force of 0.03 eV/Å.", "threshold_in_r²SCAN": {"eV": 5.23, "between_eV": [5.218, 5.505], "found": "where the spare energy vanishes, by interpolation", "the_Ga_leaves_just_above_it_as": "Ga", "ratio_to_the_frozen_removal_energy": 1.08}, "the_kicked_atoms": {"about": "In r²SCAN, before the kick. Bonds are judged by distance, up to 1.25 times the covalent radii's sum, but none is counted between a compound's cations, and only one for an H on a non-metal. Bader's charges scatter by about 0.1 e between like atoms.", "kicked_mass_Da": 69.7, "depth_of_the_Ga_under_the_highest_atom_Å": 0.77, "bonds_to_the_rest_Å": {"Ga–Sb": [2.62, 2.63, 2.63]}, "Bader_charges_e": {"the_kicked_Ga": 0.32, "mean_of_the_atoms_that_hold_it": {"Sb": -0.3}}, "the_slab's_gap_on_these_k_points_eV": 1.33}, "frozen_removal_energy": {"about": "The energy to take the kicked atoms far away with every atom frozen, theirs and the slab's, as single points on the r²SCAN structure. The slab and the free atoms are each neutral, and each the lowest that a few starting spins led to. The other methods start from r²SCAN's electronic states, and only rVV10 has long-range dispersion. Nothing relaxes, so it's more than a desorption energy.", "eV": {"r²SCAN": 4.87, "r²SCAN+rVV10": 5.05, "PBEsol": 5.08, "RPBE": 4.07, "HSE06": 4.99}, "the_methods": "agree that it costs energy", "spread_eV": 1.02, "spread_%_of_r²SCAN's": 20.9, "moments_in_r²SCAN_μB": {"free Ga": 1, "the slab that is left": 1.0}}, "trials_in_r²SCAN": [{"kick_eV": 5.218, "outcome": "Ga comes clear, but would fall back", "after_fs": 248, "steps_calculated": 62, "highest_rise_Å": 5.23, "kinetic_energy_along_the_normal_eV": 0.41, "binding_that_remains_eV": 0.5, "spare_eV": -0.02, "gained_by_changes_of_spin_state_eV": 0.03, "drift_of_the_total_energy_%_of_the_kick": -1.3}, {"kick_eV": 5.505, "outcome": "Ga leaves", "after_fs": 220, "steps_calculated": 64, "highest_rise_Å": 5.26, "kinetic_energy_along_the_normal_eV": 0.77, "binding_that_remains_eV": 0.5, "spare_eV": 0.28, "gained_by_changes_of_spin_state_eV": 0.04, "drift_of_the_total_energy_%_of_the_kick": -0.3}, {"kick_eV": 7.112, "outcome": "Ga leaves", "after_fs": 154, "steps_calculated": 63, "highest_rise_Å": 5.14, "kinetic_energy_along_the_normal_eV": 2.48, "binding_that_remains_eV": 0.54, "spare_eV": 1.94, "gained_by_changes_of_spin_state_eV": 0.04, "drift_of_the_total_energy_%_of_the_kick": 0.1}], "the_slowest_flight_that_left": {"about": "In r²SCAN, after the kick of 5.505 eV. The rise, the kinetic energy and the pull are along the normal, for the centre of mass of the kicked atoms with any ligands that hung on them, less any that have broken away. Their moment is that within the PAW spheres, which hold only part of it.", "columns": ["fs", "rise_Å", "kinetic_energy_eV", "the_cell's_potential_energy_eV", "pull_back_eV_per_Å", "moment_μB"], "rows": [[14.65, 0.56, 4.89, 0.6, 1.79, 0.0], [27.32, 1.0, 4.02, 1.38, 2.01, 0.0], [44.29, 1.54, 3.23, 2.04, 0.8, 0.15], [62.57, 2.07, 2.94, 2.27, 0.52, 0.0], [78.45, 2.51, 2.67, 2.53, 0.73, 0.0], [98.88, 3.04, 2.21, 2.99, 0.98, 0.0], [121.84, 3.58, 1.7, 3.5, 0.88, 0.0], [143.61, 4.02, 1.32, 3.9, 0.82, 0.0], [173.87, 4.55, 0.96, 4.29, 0.41, 0.11], [208.25, 5.08, 0.8, 4.5, 0.23, 0.16]], "hardest_pull_eV_per_Å": 2.02, "at_a_rise_of_Å": 0.92, "as_Ga_comes_clear": {"angle_from_the_normal_deg": 6, "kinetic_energy_of_its_sideways_motion_eV": 0.01, "kinetic_energy_of_the_slab_eV": 0.17, "largest_move_of_an_atom_of_the_slab_Å": 0.81}}, "least_energy_of_a_particle_that_could_give_the_kick": {"about": "By the kinematics of one elastic head-on collision, from the r²SCAN threshold. They hold only for one direct hit from behind the atom, as by an electron that has crossed a thin foil, and aren't thresholds for a plasma's ions.", "an_ion_eV": {"He": 25.5, "Ne": 7.52, "Ar": 5.65, "Kr": 5.28, "Xe": 5.78}, "an_electron_keV": 146.0}, "tests_of_the_method": {"The frozen removal energy in r²SCAN on a Γ-centred 3×3 mesh": {"eV": 4.83, "difference_eV": -0.04, "difference_%": -0.8}, "The whole search in PBEsol, on the slab relaxed in it at the same lattice": {"eV": 5.34, "difference_eV": 0.1, "difference_%": 1.9, "between_eV": [5.085, 5.365]}, "The whole search in RPBE, on the slab relaxed in it at the same lattice": {"eV": 4.46, "difference_eV": -0.77, "difference_%": -14.8, "between_eV": [4.282, 4.518]}}, "structure": {"about": "In Å, with atoms counted from 0.", "cell": [[12.95, 0.0, 0.0], [0.0, 12.209, 0.0], [0.0, 0.0, 23.2]], "symbols": ["Ga", "Ga", "Ga", "Ga", "Ga", "Ga", "Sb", "Sb", "Sb", "Sb", "Sb", "Sb", "Ga", "Ga", "Ga", "Ga", "Ga", "Ga", "Sb", "Sb", "Sb", "Sb", "Sb", "Sb", "Ga", "Ga", "Ga", "Ga", "Ga", "Ga", "Sb", "Sb", "Sb", "Sb", "Sb", "Sb", "Ga", "Ga", "Ga", "Ga", "Ga", "Ga", "Sb", "Sb", "Sb", "Sb", "Sb", "Sb", "Ga", "Ga", "Ga", "Ga", "Ga", "Ga", "Sb", "Sb", "Sb", "Sb", "Sb", "Sb"], "positions": [[8.633, 3.487, 2.758], [8.633, 9.586, 2.758], [0.0, 3.484, 2.759], [0.0, 9.585, 2.756], [4.317, 3.487, 2.758], [4.316, 9.586, 2.758], [10.793, 4.775, 2.002], [10.791, 10.876, 2.0], [2.157, 4.775, 2.002], [2.159, 10.876, 2.0], [6.475, 4.777, 2.0], [6.475, 10.875, 2.001], [10.794, 6.043, 4.356], [10.789, 12.147, 4.35], [2.156, 6.043, 4.356], [2.16, 12.147, 4.35], [6.475, 6.041, 4.355], [6.475, 12.145, 4.352], [0.0, 7.59, 4.443], [0.0, 1.48, 4.437], [4.316, 7.584, 4.438], [4.318, 1.482, 4.436], [8.634, 7.584, 4.438], [8.632, 1.482, 4.436], [0.0, 9.147, 6.598], [0.0, 3.038, 6.593], [4.332, 9.148, 6.594], [4.332, 3.042, 6.594], [8.617, 9.148, 6.595], [8.616, 3.043, 6.594], [2.165, 10.691, 6.605], [2.163, 4.584, 6.607], [6.475, 10.715, 6.619], [6.474, 4.609, 6.619], [10.784, 10.69, 6.604], [10.785, 4.584, 6.606], [2.15, 12.135, 8.862], [2.149, 6.029, 8.862], [6.474, 12.177, 8.88], [6.474, 6.072, 8.88], [10.796, 12.134, 8.862], [10.796, 6.029, 8.862], [4.306, 1.493, 8.761], [4.306, 7.596, 8.761], [8.642, 1.494, 8.762], [8.641, 7.598, 8.763], [-0.002, 1.486, 8.763], [12.948, 7.591, 8.765], [4.326, 3.477, 10.474], [4.325, 9.581, 10.472], [8.622, 3.477, 10.477], [8.621, 9.581, 10.477], [12.949, 3.47, 10.477], [12.948, 9.575, 10.478], [6.472, 4.786, 11.239], [6.47, 10.889, 11.238], [10.787, 4.771, 11.232], [10.785, 10.875, 11.232], [2.162, 4.769, 11.231], [2.162, 10.874, 11.23]], "held_atoms": [0, 1, 2, 3, 4, 5, 6, 7, 8, 9, 10, 11, 12, 13, 14, 15, 16, 17, 18, 19, 20, 21, 22, 23], "kicked_atoms": [48], "direction_of_the_kick": [0, 0, 1], "moves_of_over_0.2_Å_by_the_end_of_the_trial_at_5.505_eV": {"Ga 27": [-0.01, -0.22, 0.24], "Ga 36": [0.28, 0.19, 0.05], "Ga 38": [-0.28, 0.16, 0.03], "Sb 42": [0.01, 0.5, 0.64], "Ga 48": [0.06, -0.28, 5.26]}}, "run_times": ["r²SCAN relaxation in VASP (60 atoms): 3,110 s on 32 vCPUs (Intel Xeon).", "single point in VASP (r²SCAN), 7 runs (59 to 60 atoms): 167 to 1,239 s each on 32 vCPUs (AMD EPYC, Intel Xeon).", "single points of a free atom or molecule in VASP, in several spin states (r²SCAN) (1 atoms): 47 s on 16 vCPUs (AMD EPYC).", "a leg of a r²SCAN trajectory in VASP, 15 runs (60 atoms): 2,986 to 8,433 s each on 32 vCPUs (AMD EPYC, Intel Xeon).", "PBEsol relaxation in VASP (60 atoms): 445 s on 32 vCPUs (AMD EPYC).", "a leg of a PBEsol trajectory in VASP, 4 runs (60 atoms): 1,197 to 4,556 s each on 32 vCPUs (AMD EPYC).", "single point in VASP (PBEsol), 2 runs (59 atoms): 584 to 854 s each on 32 vCPUs (AMD EPYC, Intel Xeon).", "single points of a free atom or molecule in VASP, in several spin states (PBEsol) (1 atoms): 24 s on 16 vCPUs (AMD EPYC).", "RPBE relaxation in VASP (60 atoms): 624 s on 32 vCPUs (AMD EPYC).", "a leg of a RPBE trajectory in VASP, 6 runs (60 atoms): 1,065 to 4,804 s each on 32 vCPUs (AMD EPYC, Intel Xeon).", "single point in VASP (RPBE), 3 runs (59 atoms): 580 to 667 s each on 32 vCPUs (AMD EPYC, Intel Xeon).", "single points of a free atom or molecule in VASP, in several spin states (RPBE) (1 atoms): 33 s on 16 vCPUs (AMD EPYC).", "single points in VASP (r²SCAN, r²SCAN+rVV10, PBEsol, RPBE), 2 runs (59 to 60 atoms): 422 to 1,431 s each on 32 vCPUs (Intel Xeon).", "single points of a free atom or molecule in VASP, in several spin states (r²SCAN, r²SCAN+rVV10, PBEsol, RPBE) (1 atoms): 77 s on 16 vCPUs (AMD EPYC).", "r²SCAN single point in VASP, with Bader's charges by critic2 (60 atoms): 218 s on 32 vCPUs (AMD EPYC).", "single points in VASP (r²SCAN, HSE06), 2 runs (59 to 60 atoms): 2,823 to 10,528 s each on 32 vCPUs (AMD EPYC).", "single points of a free atom or molecule in VASP, in several spin states (r²SCAN, HSE06) (1 atoms): 73 s on 16 vCPUs (AMD EPYC)."]}